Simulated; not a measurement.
{"formula": "Sc2CoAs", "space_group": "P2_1/m", "property": "electric field gradients and quadrupole couplings", "method": {"name": "r²SCAN", "program": "dft", "known_error": "In our tests on 74 crystals, none a known magnet or with a U, 83 quadrupole couplings lay typically 10% from the measured ones, but small ones can be far off, and in four salts with nearly degenerate d orbitals Fe's Mössbauer splittings were mostly 1.6 to 3 times too large."}, "notes": ["The gradients are for atoms at rest. Vzz is the tensor's principal value of largest size. A coupling is the size of eQVzz/h, for the isotope's tabulated quadrupole moment Q (Stone, IAEA, INDC(NDS)-0833, 2021). A site's number counts its element's sites in the structure's order.", "The gradients are those of the magnetic state, whose order, uneven filling of the orbitals or slight distortion can give a site a gradient or an asymmetry that the structure's symmetry forbids. Where it makes a site's atoms differ, the largest is given. An NQR line leaves out the hyperfine field of that order, which would split it.", "The remaining notes are on the crystal's structure and ground state.", "r²SCAN puts the magnetic metals Cr, Fe and Co too low in energy beside many of their compounds, so one that has been made can seem unstable, most of all where that element is among its competing phases."], "caution": "Some of these results are doubtful; see the notes after them.", "values": {"sites": {"Sc1": {"Vzz_1e21_V_per_m2": -1.44, "asymmetry": 0.21, "isotope": "45Sc", "quadrupole_coupling_size_MHz": 7.65, "highest_NQR_line_MHz": 1.63}, "Sc2": {"Vzz_1e21_V_per_m2": -1.1, "asymmetry": 0.64, "isotope": "45Sc", "quadrupole_coupling_size_MHz": 5.85, "highest_NQR_line_MHz": 1.2}, "Co": {"Vzz_1e21_V_per_m2": 7.55, "asymmetry": 0.03, "isotope": "59Co", "quadrupole_coupling_size_MHz": 76.7, "highest_NQR_line_MHz": 16.4}, "As": {"Vzz_1e21_V_per_m2": 4.23, "asymmetry": 0.56, "Vzz_axis": "along c", "isotope": "75As", "quadrupole_coupling_size_MHz": 31.8, "highest_NQR_line_MHz": 16.7}}}, "structure": {"cell": {"a": 5.381, "b": 3.881, "c": 7.178, "beta": 111.03}, "sites": [["Sc", "2e", 0.207, 0.25, 0.4484], ["Sc", "2e", 0.227, 0.25, 0.9057], ["Co", "2e", 0.6431, 0.25, 0.2843], ["As", "2e", 0.6688, 0.25, 0.7895]], "relaxed_in": "r²SCAN", "starting_structure": "a calculated one from the Alexandria database"}, "ground_state": {"method": "r²SCAN", "program": "dft", "energy_above_hull_meV_per_atom": 137, "magnetic_order": "antiferromagnetic"}, "notes_on_the_results": {"notes": ["By Löwdin's projections, As's p orbital along the axis of Vzz holds 1.37 electrons, and the two across it 1.40 each on average. These counts move charge from anions to cations, so they compare only between sites with like neighbours, and to about 0.03 electron. In our tests an imbalance of under 0.2 electron followed the gradient poorly.", "At Sc1, Sc2 and Co, a coarser mesh of k-points may change the gradient by up to a quarter, or by 0.04 × 10²¹ V/m² where it is small.", "The remaining notes are on the crystal's structure and ground state.", "DFT often gives a metal weak moments that the real one lacks, so this one's may not be real."]}, "run_times": {"this_property": ["r²SCAN single point with electric field gradients, 2 runs (16 atoms, spin-polarised): 78 s (336 k-points) and 2.9 min (640 k-points) on 16 vCPUs.", "r²SCAN single point (16 atoms, 336 k-points, spin-polarised): 85 s on 16 vCPUs (AMD EPYC).", "Together these used 89 vCPU-minutes."]}}